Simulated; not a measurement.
{"formula": "Cs2PbMnCl6", "space_group": "Fm-3m", "property": "altermagnetism and spin splitting", "method": {"name": "r²SCAN+U+rVV10 (U = 1.7 eV on Mn)", "program": "dft", "known_error": "Its classing of a given order agreed with a second analysis for all 137 antiferromagnets in our tests, so it is as sure as the calculated order and structure."}, "notes": ["In the calculated order, spins are opposed in half of the Mn–Mn pairs at 7.56 Å and in all at 10.69 Å. The real crystal's pattern can be another.", "The values leave out spin–orbit coupling.", "The remaining notes are on the crystal's structure and ground state.", "In our tests on five chlorides and bromides, the gap in r²SCAN with a U was up to 1.5 eV too narrow.", "With spin–orbit coupling a gap in r²SCAN+U+rVV10 is usually too narrow, so it needn't be nearer the real one than the gap without.", "r²SCAN+U+rVV10 can choose the wrong magnetic order, or give one to a crystal that really has none."], "values": {"is_altermagnet": false, "largest_spin_moment_within_a_sphere_μB": 4.46}, "structure": {"cell": {"a": 10.686}, "sites": [["Cs", "8c", 0.25, 0.25, 0.25], ["Pb", "4a", 0, 0, 0], ["Mn", "4b", 0.5, 0.5, 0.5], ["Cl", "24e", 0.2644, 0, 0]], "relaxed_in": "r²SCAN+U+rVV10 (U = 1.7 eV on Mn)", "starting_structure": "a calculated one from the Alexandria database"}, "ground_state": {"method": "r²SCAN+U+rVV10", "program": "dft", "energy_above_hull_meV_per_atom": 8, "magnetic_order": "antiferromagnetic"}, "notes_on_the_results": {"notes": ["It isn't an altermagnet, since a translation takes one spin's atoms to the other's, which makes the two spins' bands the same at every k-point. None of the orders that were searched is one."]}}